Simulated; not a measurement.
{"step": "H in the O vacancy → the vacancy + H on a nearby anion, in a cell of charge +1", "site": "a vacancy of O", "place": "0.7 Å into the amorphous InGa₃Zn₂O₈ from interface 2, amorphous InGa₃Zn₂O₈ over amorphous HfO₂", "stack": "amorphous HfO₂ on amorphous InGa₃Zn₂O₈", "series": ["the reactions of one O vacancy (at O238, a vacancy of O) in a stack of amorphous HfO₂ on amorphous InGa₃Zn₂O₈, by the reagent", "the step H in the O vacancy → the vacancy + H on a nearby anion, in a cell of charge +1, at the O vacancy of amorphous InGa₃Zn₂O₈ in a stack of amorphous HfO₂ on amorphous InGa₃Zn₂O₈, by its depth at interface 2, amorphous InGa₃Zn₂O₈ over amorphous HfO₂", "H in the O vacancy → the vacancy + H on a nearby anion, in a cell of charge +1, at the vacancy that O238 leaves in a stack of amorphous HfO₂ on amorphous InGa₃Zn₂O₈, and in stacks made from the same glass, by the channel's share of In among In and Ga"], "model": "The clean cell has 260 atoms and is 11.0 × 11.0 Å in the plane. It repeats 14 Å of amorphous InGa₃Zn₂O₈ and 12 Å of amorphous HfO₂, with no vacuum. The periodic stack has 14 Å of amorphous InGa₃Zn₂O₈ and 12 Å of amorphous HfO₂, with two abrupt interfaces and no hydrogen. Both glasses were melted and quenched together, with walls to keep their cations from mixing, on the learned potential NEP89, and then annealed on the learned potential PET-MAD, while a restraint kept the layers from polarising along the normal. This one was chosen from 8 that r²SCAN relaxed, by their energies, gaps, built-in fields and odd coordinations. It was quenched as InGaZnO₄, and Ga then replaced half of the In, evenly in depth and on the sites with fewer neighbours. r²SCAN aged it by keeping whichever of 601 local disturbances lowered it, and relaxed its atoms and its period at a fixed area. The glass rearranged on that replacement, with atoms moving by up to 2.3 Å, so a site may have other neighbours than in the InGaZnO₄ stack. It is one model of many possible local structures.", "method": "Plane-wave PAW DFT in our DFT code, with waves that fade out about a cutoff of 510 eV and end at 561, the one k-point (¼, ¼, ¼) and 0.01 eV of Gaussian smearing. A model of springs sketched routes for this step, with its possible partners and the sides from which they meet. A learned potential followed those, and proposed 4 routes. The meta-GGA r²SCAN took a single point at each one's top, and relaxed the ends of each, with all atoms free in a fixed lattice. It ran a climbing-image nudged elastic band of five inner images on 3 of them, and the one with about the lowest top is given, with a preference for the named bonds and for low ends. The screened hybrid HSE06 then relaxed that route's ends and band again. The values in the double range-separated hybrid HISS are single points on HSE06's structures. A charge's periodic images are removed by this study's own solution of Komsa and Pasquarello's model for layered dielectrics. A band edge is the bulk's in the same functional, lined up by the potential in its layer. Every functional's start, top and end were solved with a search for lower electronic states. This is one step at one site of one model, and another mechanism can be lower. The energies have no vibrations, tunnelling or temperature.", "known_errors": "Against 10 measured activation energies of H₂'s reaction with dangling bonds and of the H's loss, with zero-point terms, HSE06 was 0.35 eV off on average (16% of their size). That missed our marks, but beat predicting no change between like cases. The others' mean misses were: HISS 0.36 eV (17%), r²SCAN 0.39 eV (18%). At the Si and Ge of a channel, its barriers counted from H₂ in the gas were on average 0.33 eV too low (21%), and its energies to free an H atom 0.48 eV too high (18%). Some of the measured barriers count from H₂ dissolved in the oxide, which could move that first error by 0.1 eV (6%) either way. Those are all in Si, SiGe, SiC or SiO₂, and no other material's, passivant's or step's energy was checked. In 162 cases drawn at random, a wider search from another seed found a top over 0.1 eV lower in r²SCAN for 11, by up to 1.05 eV (65% of its barrier). In 124 cases, VASP's r²SCAN barrier on the same structures differed by 0.01 eV on average (0.9%).", "notes": ["In HSE06 and r²SCAN an atom over 5 Å away moves by over 0.4 Å between the ends, so the energies may include a change in the stack itself.", "In r²SCAN another route's end, with the products placed otherwise, lies 0.30 eV under this one's, so the barrier from there is that much higher.", "The two paths differ in whether Ga6–O93 changes, so some of the functionals' spread may come from that."], "conventions": "The reaction energy is the end's less the start's. Each is this route's own local minimum, with the reactants or the products side by side, and their lowest form can lie well under it. Atoms keep their numbers in the clean stack, but for added ones and the site's own H, which follow those, and z runs across the layers. Each near atom is given in one periodic image, so a bond may cross the cell's edge. An IAO charge is an atom's charge in our DFT code's intrinsic atomic orbitals. This thin cell's gap is wider than the bulk's, so it can hold a carrier on atoms that it would leave in a thick layer.", "bonds_in_HSE06": {"broken": ["In32–O75", "Ga35–O62", "Ga35–H261", "O131–Hf165", "Hf149–H261"], "formed": ["O62–H261", "O131–Hf175", "Hf150–O207", "Hf169–O208"]}, "barrier_eV": {"HSE06": 1.15, "HISS": 1.31, "r²SCAN": 1.08}, "reverse_barrier_eV": {"HSE06": 0.27, "HISS": 0.28, "r²SCAN": 0.19}, "reaction_energy_eV": {"HSE06": 0.88, "HISS": 1.03, "r²SCAN": 0.89}, "agreement_of_the_functionals": {"spread_of_the_barrier": "0.23 eV, or 20% of HSE06's barrier", "all_give_the_reaction_energy_one_sign": true}, "paths": {"HSE06": {"distance_along_it_angstrom": [0.0, 0.85, 1.55, 2.55, 3.4, 4.2, 4.76], "uncorrected_energy_eV": [0.0, 0.16, 0.1, 0.12, 0.32, 1.19, 0.92], "lengths_angstrom": {"In32–O75": [2.38, 2.39, 2.49, 2.97, 3.14, 3.11, 3.12], "Ga35–O62": [2.09, 2.1, 2.19, 2.83, 3.13, 2.89, 2.94], "Ga35–H261": [1.63, 1.63, 1.6, 1.54, 1.52, 1.71, 2.03], "O62–H261": [2.54, 2.56, 2.54, 2.59, 2.22, 1.3, 1.0], "O131–Hf165": [2.25, 2.81, 3.27, 3.29, 3.35, 3.36, 3.37], "O131–Hf175": [3.37, 2.72, 2.26, 2.24, 2.22, 2.22, 2.22], "Hf149–H261": [2.47, 2.56, 2.64, 2.75, 2.91, 3.13, 3.1], "Hf150–O207": [2.87, 2.84, 2.77, 2.67, 2.56, 2.51, 2.47], "Hf169–O208": [3.36, 3.17, 2.99, 2.83, 2.54, 2.42, 2.29]}}, "r²SCAN": {"distance_along_it_angstrom": [0.0, 0.8, 1.5, 2.56, 3.34, 4.14, 4.61], "uncorrected_energy_eV": [0.0, 0.14, 0.07, 0.11, 0.31, 1.13, 0.94], "lengths_angstrom": {"Ga6–O93": [2.27, 2.31, 2.39, 2.69, 2.82, 2.87, 2.95], "In32–O75": [2.38, 2.4, 2.5, 3.01, 3.13, 3.1, 3.09], "Ga35–O62": [2.09, 2.11, 2.23, 2.87, 3.14, 2.89, 2.93], "Ga35–H261": [1.63, 1.62, 1.59, 1.54, 1.51, 1.71, 2.0], "O62–H261": [2.54, 2.55, 2.55, 2.59, 2.22, 1.3, 1.02], "O131–Hf165": [2.25, 2.79, 3.25, 3.3, 3.35, 3.36, 3.36], "O131–Hf175": [3.33, 2.7, 2.27, 2.24, 2.22, 2.22, 2.22], "Hf149–H261": [2.47, 2.54, 2.64, 2.75, 2.92, 3.14, 3.12], "Hf150–O207": [2.88, 2.84, 2.78, 2.64, 2.55, 2.52, 2.49], "Hf169–O208": [3.36, 3.16, 2.98, 2.72, 2.51, 2.4, 2.3]}}}, "hydrogen's_vibrations_in_r²SCAN": {"moving_atoms_with_all_others_held": ["H261"], "harmonic_modes_per_cm": {"start": [652, 866, 1594], "top": ["923i", 1089, 1219], "end": [919, 1108, 2573]}, "zero_point_energy_to_add_eV": {"barrier": {"H": -0.05, "D": -0.035}, "reverse_barrier": {"H": -0.142, "D": -0.101}, "reaction_energy": {"H": 0.092, "D": 0.065}}}, "rates": {"about": "Estimates as (kT/h) exp(−barrier/kT), with any zero-point term above, and with no entropy or tunnelling. They are for atoms that already lie as at that end, so the supply of a reactant isn't in them. A barrier under 0.15 eV has none, nor has a path with no top between its ends, or an end that is held or that lies over a dip. The isotope ratio is from the harmonic partition functions of the modes above. An error of 0.1 eV is a factor of 18 at 125 °C, and of 6 at 400 °C.", "forward at 125 °C": {"log10_per_second": {"HSE06": -1.0, "HISS": -3.0, "r²SCAN": -0.1}, "spread_in_decades": 2.9, "rate_over_that_with_D_for_every_moving_H": 1.7}, "forward at 400 °C": {"log10_per_second": {"HSE06": 4.9, "HISS": 3.7, "r²SCAN": 5.4}, "spread_in_decades": 1.7, "rate_over_that_with_D_for_every_moving_H": 1.5}}, "electrons_in_HSE06": {"gap of amorphous InGa₃Zn₂O₈, eV": 2.86, "start": {"iao_charges": {"H261": -0.24, "Ga35": 0.84, "Zn46": 1.46, "Hf149": 1.51, "O62": -0.79}}, "top": {"iao_charges": {"H261": 0.14, "Ga35": 0.47, "Zn46": 1.45, "Hf149": 1.52, "O62": -0.77}, "localised orbitals over the valence edge of amorphous InGa₃Zn₂O₈": [{"eV": 1.2, "spin": "both", "filling": 1.0, "largest_shares": {"Ga35": 0.23, "H261": 0.23, "O62": 0.21, "O234": 0.06}}]}, "end": {"iao_charges": {"H261": 0.31, "Ga35": 0.29, "Zn46": 1.45, "Hf149": 1.51, "O62": -0.73}, "localised orbitals over the valence edge of amorphous InGa₃Zn₂O₈": [{"eV": 1.53, "spin": "both", "filling": 1.0, "largest_shares": {"Ga35": 0.37, "H261": 0.14, "O234": 0.07, "O103": 0.06}}]}}, "ends_in_HSE06": {"start": [{"atom": "H261", "bonds_angstrom": {"Ga35": 1.635, "Hf149": 2.469}, "bond_angles_degrees": [142.7]}, {"atom": "Ga35", "bonds_angstrom": {"H261": 1.635, "O234": 1.845, "O134": 1.954, "O103": 2.025, "O62": 2.091}}, {"atom": "Zn46", "bonds_angstrom": {"O99": 1.914, "O96": 1.93, "O81": 1.943}, "bond_angles_degrees": [104.1, 112.6, 138.3]}, {"atom": "Hf149", "bonds_angstrom": {"O183": 1.974, "O207": 2.021, "O244": 2.028, "O108": 2.066, "O256": 2.083, "H261": 2.469}}, {"atom": "O62", "bonds_angstrom": {"Ga31": 1.878, "Ga35": 2.091, "Hf169": 2.159, "In38": 2.29}, "bond_angles_degrees": [93.2, 95.5, 104.7, 113.5, 120.2, 125.5]}], "end": [{"atom": "H261", "bonds_angstrom": {"O62": 1.003}}, {"atom": "Ga35", "bonds_angstrom": {"O103": 1.97, "O234": 1.976, "O134": 2.139}, "bond_angles_degrees": [81.9, 84.0, 110.9]}, {"atom": "Zn46", "bonds_angstrom": {"O99": 1.923, "O96": 1.924, "O81": 1.938}, "bond_angles_degrees": [102.8, 115.6, 137.8]}, {"atom": "Hf149", "bonds_angstrom": {"O183": 1.949, "O244": 1.995, "O207": 2.045, "O256": 2.046, "O108": 2.084}}, {"atom": "O62", "bonds_angstrom": {"H261": 1.003, "Ga31": 1.934, "Hf169": 2.34, "In38": 2.403}, "bond_angles_degrees": [92.5, 93.1, 94.6, 94.6, 119.6, 144.8]}]}, "near_atoms_in_HSE06_angstrom": {"start": {"H261": [0.44, 1.6, 0.0], "O62": [-0.62, -0.72, 0.01], "Ga35": [0.5, 0.54, 1.25], "Ga31": [-2.24, 0.2, -0.27], "O186": [2.18, -0.75, -0.81], "O134": [1.17, -1.14, 1.99], "In38": [-0.53, -2.47, 1.48], "Hf169": [0.55, -1.68, -1.53], "O207": [-1.9, 1.32, -1.65], "O75": [-2.96, 1.23, 1.13], "O244": [0.2, -0.19, -2.87], "Hf149": [-0.08, 1.77, -2.4], "O203": [-2.25, -1.31, 2.19], "O234": [-0.65, 0.97, 2.63], "Zn44": [3.0, -1.25, 0.93], "O256": [1.91, 2.18, -1.95], "O103": [1.76, 1.85, 2.13], "O98": [0.38, -3.33, -0.27], "O230": [3.69, 0.79, 0.45], "O233": [-3.68, -0.95, 0.01], "O81": [-0.81, 3.8, 1.22], "Zn54": [0.07, 2.81, 2.81], "O86": [-0.98, -2.76, -2.5], "Zn46": [0.83, 4.13, 0.22], "Zn50": [3.27, 2.66, 0.86], "O208": [1.19, -1.97, -4.82], "Hf150": [-2.8, 3.99, -2.16], "Hf175": [0.24, -0.14, -5.01], "In32": [-5.26, 0.61, 0.98], "O131": [-0.25, -2.68, -7.17], "Hf165": [-2.32, -3.54, -6.93]}, "top, those over 0.1 Å from the start": {"H261": [0.0, 0.0, 0.0], "O62": [-0.75, -0.93, -0.53], "Ga35": [0.73, 0.62, 1.41], "Ga31": [-2.21, 0.25, -0.37], "O186": [2.17, -0.96, -0.94], "O134": [1.21, -1.27, 1.99], "In38": [-0.38, -2.5, 1.16], "Hf169": [0.65, -1.83, -2.0], "O207": [-1.84, 1.53, -1.65], "O75": [-2.39, 1.22, 1.2], "O244": [0.16, -0.15, -3.03], "Hf149": [-0.05, 1.78, -2.58], "O203": [-2.0, -1.34, 2.03], "O234": [-0.27, 0.86, 3.04], "Zn44": [2.9, -1.42, 0.85], "O256": [1.87, 2.09, -1.93], "O103": [1.88, 1.98, 2.17], "O98": [0.47, -3.44, -0.49], "O230": [3.58, 0.71, 0.44], "O233": [-3.78, -0.75, 0.11], "O81": [-0.67, 3.78, 1.28], "Zn54": [0.14, 2.83, 2.91], "O86": [-0.98, -2.96, -2.65], "Zn46": [0.94, 4.16, 0.28], "O208": [1.15, -2.06, -4.36], "Hf150": [-2.74, 3.83, -2.1], "Hf175": [0.22, -0.27, -5.16], "In32": [-5.4, 0.49, 1.01], "O131": [0.28, -1.85, -6.72], "Hf165": [-2.53, -3.67, -6.89]}, "end, those over 0.1 Å from the start": {"H261": [-0.13, -0.27, -0.24], "O62": [-0.8, -0.93, -0.57], "Ga35": [0.73, 0.73, 1.31], "Ga31": [-2.27, 0.31, -0.35], "O186": [2.13, -0.96, -0.95], "O134": [1.19, -1.26, 1.94], "In38": [-0.35, -2.54, 1.16], "Hf169": [0.69, -1.88, -2.1], "O207": [-1.85, 1.54, -1.66], "O75": [-2.39, 1.23, 1.24], "O244": [0.16, -0.16, -3.03], "Hf149": [-0.04, 1.77, -2.57], "O203": [-1.97, -1.35, 1.99], "O234": [-0.22, 0.84, 3.04], "Zn44": [2.89, -1.41, 0.85], "O256": [1.89, 2.09, -1.98], "O103": [1.91, 2.04, 2.2], "O98": [0.48, -3.43, -0.53], "O230": [3.58, 0.69, 0.42], "O233": [-3.79, -0.72, 0.11], "O81": [-0.68, 3.79, 1.31], "Zn54": [0.15, 2.82, 2.93], "O86": [-0.98, -2.97, -2.64], "Zn46": [0.94, 4.1, 0.29], "O208": [1.14, -2.08, -4.34], "Hf150": [-2.74, 3.8, -2.09], "Hf175": [0.21, -0.27, -5.16], "In32": [-5.42, 0.49, 1.04], "O131": [0.29, -1.85, -6.72], "Hf165": [-2.53, -3.68, -6.89]}}, "other_routes_in_r²SCAN": ["Its top lies 0.57 eV over the given one's.", "Its top lies 0.36 eV over the given one's."], "run_times": ["r²SCAN relaxation in our DFT code (260 atoms): 227 s on 16 vCPUs (AMD EPYC).", "r²SCAN single point with a search for lower states in our DFT code, 4 runs (260 atoms): 201 to 509 s each on 32 vCPUs (AMD EPYC, Intel Xeon).", "sketches of the reaction's routes from a model of springs: 4 s on 2 vCPUs (AMD EPYC).", "searches for saddles and their ends with a learned potential, and not DFT (260 atoms): 37 s on one shared H100.", "r²SCAN single point in our DFT code, 4 runs (260 atoms): 65 to 110 s each on 16 vCPUs (AMD EPYC).", "r²SCAN relaxation of a reaction's end in our DFT code, 8 runs (260 atoms): 260 to 331 s each on 16 vCPUs (AMD EPYC).", "r²SCAN elastic band in our DFT code, 3 runs (260 atoms): 890 to 1,720 s each on 32 vCPUs (AMD EPYC, Intel Xeon).", "HSE06 relaxation in our DFT code (260 atoms): 405 s on 32 vCPUs (AMD EPYC).", "HSE06 single point with a search for lower states in our DFT code (260 atoms): 1,134 s on 32 vCPUs (AMD EPYC).", "HSE06 relaxation of a reaction's end in our DFT code, 2 runs (260 atoms): 25 s each on one H200.", "HSE06 elastic band in our DFT code (260 atoms): 137 s on one H200.", "HSE06 single point with a search for lower states in our DFT code, 3 runs (260 atoms): 62 to 72 s each on one H200.", "HISS single point with a search for lower states in our DFT code, 3 runs (260 atoms): 91 to 125 s each on one H200.", "HISS single point with a search for lower states in our DFT code (260 atoms): 1,857 s on 32 vCPUs (Intel Xeon).", "r²SCAN displacements of hydrogen in our DFT code, 3 runs (260 atoms): 368 to 424 s each on 16 vCPUs (AMD EPYC)."]}